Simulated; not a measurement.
{"formula": "C9H9N5O", "space_group": "P-1", "property": "electric field gradients and quadrupole couplings", "method": {"name": "r²SCAN+rVV10", "program": "dft", "known_error": "In our tests on 74 crystals, 83 quadrupole couplings of various elements lay typically 10% from the measured ones, and within 25% four times in five, though small ones can be far off."}, "notes": ["The gradients are for atoms at rest. Vzz is the tensor's principal value of largest size. A coupling is the size of eQVzz/h, for the isotope's tabulated quadrupole moment Q (Stone, IAEA, INDC(NDS)-0833, 2021). A site's number counts its element's sites in the structure's order.", "Our tests had no ²H, and no ¹⁴N in a molecule. Where water or a CH₃, NH₃ or NH₄ group turns, a measured coupling is an average, and can be far smaller."], "caution": "Some of these results are doubtful; see the notes after them.", "structure": {"cell": {"a": 6.36, "b": 7.436, "c": 10.064, "alpha": 77.65, "beta": 81.09, "gamma": 69.91}, "sites": [["C", "2i", 0.0388, 0.2037, 0.3938], ["C", "2i", 0.0529, 0.0947, 0.1832], ["C", "2i", 0.0716, 0.8193, 0.7079], ["C", "2i", 0.0637, 0.6094, 0.1683], ["C", "2i", 0.136, 0.6235, 0.2938], ["C", "2i", 0.2734, 0.1381, 0.3877], ["C", "2i", 0.2865, 0.028, 0.1763], ["C", "2i", 0.3815, 0.5597, 0.2745], ["C", "2i", 0.3953, 0.0488, 0.2793], ["H", "2i", 0.0338, 0.9219, 0.8959], ["H", "2i", 0.1787, 0.3747, 0.945], ["H", "2i", 0.2536, 0.7693, 0.7002], ["H", "2i", 0.2642, 0.3496, 0.7779], ["H", "2i", 0.2645, 0.6498, 0.5032], ["H", "2i", 0.3561, 0.158, 0.4673], ["H", "2i", 0.3835, 0.958, 0.0921], ["H", "2i", 0.4173, 0.5317, 0.9043], ["H", "2i", 0.4225, 1.0061, 0.7249], ["O", "2i", 0.4832, 0.443, 0.647], ["N", "2i", 0.0026, 0.6983, 0.3945], ["N", "2i", 0.0933, 0.708, 0.4989], ["N", "2i", 0.1528, 0.3337, 0.8604], ["N", "2i", 0.2377, 0.5426, 0.0821], ["N", "2i", 0.4292, 0.5117, 0.1491]], "relaxed_in": "r²SCAN+rVV10", "starting_structure": "a measured one from the Crystallography Open Database"}, "values": {"sites": {"C1": {"Vzz_1e21_V_per_m2": -3.02, "asymmetry": 0.05}, "C2": {"Vzz_1e21_V_per_m2": 3.03, "asymmetry": 0.12}, "C3": {"Vzz_1e21_V_per_m2": 2.32, "asymmetry": 0.32}, "C4": {"Vzz_1e21_V_per_m2": 2.11, "asymmetry": 0.47}, "C5": {"Vzz_1e21_V_per_m2": -0.67, "asymmetry": 0.88}, "C6": {"Vzz_1e21_V_per_m2": 2.31, "asymmetry": 0.31}, "C7": {"Vzz_1e21_V_per_m2": 2.67, "asymmetry": 0.14}, "C8": {"Vzz_1e21_V_per_m2": 2.38, "asymmetry": 0.71}, "C9": {"Vzz_1e21_V_per_m2": 3.18, "asymmetry": 0.07}, "H1": {"Vzz_1e21_V_per_m2": 2.89, "asymmetry": 0.07, "isotope": "2H", "quadrupole_coupling_size_MHz": 0.199, "highest_NQR_line_MHz": 0.153}, "H2": {"Vzz_1e21_V_per_m2": 3.34, "asymmetry": 0.18, "isotope": "2H", "quadrupole_coupling_size_MHz": 0.231, "highest_NQR_line_MHz": 0.183}, "H3": {"Vzz_1e21_V_per_m2": 2.88, "asymmetry": 0.08, "isotope": "2H", "quadrupole_coupling_size_MHz": 0.199, "highest_NQR_line_MHz": 0.153}, "H4": {"Vzz_1e21_V_per_m2": 3.2, "asymmetry": 0.19, "isotope": "2H", "quadrupole_coupling_size_MHz": 0.221, "highest_NQR_line_MHz": 0.177}, "H5": {"Vzz_1e21_V_per_m2": 2.9, "asymmetry": 0.21, "isotope": "2H", "quadrupole_coupling_size_MHz": 0.2, "highest_NQR_line_MHz": 0.16}, "H6": {"Vzz_1e21_V_per_m2": 2.86, "asymmetry": 0.06, "isotope": "2H", "quadrupole_coupling_size_MHz": 0.198, "highest_NQR_line_MHz": 0.151}, "H7": {"Vzz_1e21_V_per_m2": 2.9, "asymmetry": 0.06, "isotope": "2H", "quadrupole_coupling_size_MHz": 0.2, "highest_NQR_line_MHz": 0.153}, "H8": {"Vzz_1e21_V_per_m2": 3.07, "asymmetry": 0.22, "isotope": "2H", "quadrupole_coupling_size_MHz": 0.212, "highest_NQR_line_MHz": 0.171}, "H9": {"Vzz_1e21_V_per_m2": 2.84, "asymmetry": 0.06, "isotope": "2H", "quadrupole_coupling_size_MHz": 0.196, "highest_NQR_line_MHz": 0.15}, "O": {"Vzz_1e21_V_per_m2": -13.2, "asymmetry": 0.64, "isotope": "17O", "quadrupole_coupling_size_MHz": 8.18, "highest_NQR_line_MHz": 2.3}, "N1": {"Vzz_1e21_V_per_m2": -12.1, "asymmetry": 0.08, "Vzz_axis": "at 71° to its shortest bond (to N)", "isotope": "14N", "quadrupole_coupling_size_MHz": 5.99, "highest_NQR_line_MHz": 4.61}, "N2": {"Vzz_1e21_V_per_m2": -6.51, "asymmetry": 0.8, "Vzz_axis": "at 89° to the line to its nearest atom, an H", "isotope": "14N", "quadrupole_coupling_size_MHz": 3.22, "highest_NQR_line_MHz": 3.06}, "N3": {"Vzz_1e21_V_per_m2": -7.96, "asymmetry": 0.33, "Vzz_axis": "at 75° to the line to its nearest atom, an H", "isotope": "14N", "quadrupole_coupling_size_MHz": 3.93, "highest_NQR_line_MHz": 3.28}, "N4": {"Vzz_1e21_V_per_m2": 9.63, "asymmetry": 0.26, "Vzz_axis": "at 57° to its shortest bond (to C)", "isotope": "14N", "quadrupole_coupling_size_MHz": 4.76, "highest_NQR_line_MHz": 3.88}, "N5": {"Vzz_1e21_V_per_m2": -8.82, "asymmetry": 0.64, "Vzz_axis": "at 88° to the line to its nearest atom, an H", "isotope": "14N", "quadrupole_coupling_size_MHz": 4.36, "highest_NQR_line_MHz": 3.97}}}, "ground_state": {"method": "r²SCAN+rVV10", "program": "dft", "energy_above_hull_meV_per_atom": 243, "magnetic_order": "none"}, "notes_on_the_results": {"notes": ["By Löwdin's projections, N1's p orbital along the axis of Vzz holds 1.60 electrons, and the two across it 1.05 each on average; N4's p orbital along the axis of Vzz holds 0.98 electrons, and the two across it 1.44 each on average; N5's p orbital along the axis of Vzz holds 1.60 electrons, and the two across it 1.18 each on average. These counts move charge from anions to cations, so they compare only between sites with like neighbours, and to about 0.03 electron. In our tests such counts followed large changes of a gradient, but not always those of about 10%.", "Where the asymmetry is near 1, Vzz's sign and axis say little.", "The remaining notes are on the crystal's structure and ground state.", "In our tests on crystals of molecules, so narrow a gap in r²SCAN+rVV10 was typically 25 to 40% narrower than HSE06's, which may itself be too narrow."]}, "run_times": {"this_property": ["r²SCAN+rVV10 single point with electric field gradients (48 atoms, 90 k-points): 19 s on 16 vCPUs (Intel Xeon).", "r²SCAN+rVV10 single point (48 atoms, 90 k-points): 30 s on 16 vCPUs (Intel Xeon).", "Together these used 13 vCPU-minutes."]}}